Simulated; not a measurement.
{"formula": "HgAl2Te3Se", "space_group": "P1", "property": "relaxed structure and formation energy", "method": {"name": "r²SCAN+rVV10", "program": "dft"}, "notes": ["A learned potential took the relaxation's first steps, and DFT finished it. No distortion of lower symmetry was looked for, except any that an order of spins or orbitals brings, so the crystal may be unstable against one.", "The values with spin–orbit coupling rest on a further run, with no atom moved. All the others leave it out.", "The hull is built from a list of measured and predicted phases of these elements, in the same method. Most of those were relaxed by a learned potential and then loosely by DFT, which in a few left the potential's cell as it was.", "A label such as Al1 counts that element's sites, in the structure's order.", "Our list of phases has no other structure of this formula, so none was compared.", "The gap in r²SCAN+rVV10 is typically 20 to 30% too narrow, by our tests.", "With spin–orbit coupling a gap in r²SCAN+rVV10 is usually too narrow, so it needn't be nearer the real one than the gap without."], "values": {"formation_energy_eV_per_atom": -0.536, "energy_above_hull_meV_per_atom": 19, "cohesive_energy_eV_per_atom": 3.17, "band_gap_eV": 1.55, "gap_is_direct": false, "least_direct_gap_eV": 1.58, "density_g_per_cm3": 5.56, "volume_Å3_per_atom": 30.55, "magnetic_order": "none", "formation_energy_with_spin_orbit_eV_per_atom": -0.535, "band_gap_with_spin_orbit_eV": 1.34, "least_direct_gap_with_spin_orbit_eV": 1.37, "dimensions_of_bonding": 3, "is_polar": true, "nearest_neighbours_Å": {"Al–Se": 2.4, "Al–Te": 2.63, "Hg–Se": 2.76}, "neighbours": {"Hg": "1 Se at 2.76 Å and 3 Te (2 at 2.80 and 1 at 2.82 Å) [HgSeTe₃ tetrahedron]", "Al1 and Al2": "1 Se at 2.40 to 2.41 Å and 3 Te at 2.63 Å [AlSeTe₃ tetrahedron, angles 101 to 121°]", "Te1, Te2 and Te3": "2 Al at 2.63 Å and 1 Hg at 2.80 to 2.82 Å", "Se": "2 Al at 2.40 and 2.41 Å (110° apart) and 1 Hg at 2.76 Å"}, "shortest_distances_of_other_pairs_Å": {"Al–Al": 3.94}, "lowest_mixture_of_other_formulas": [{"formula": "HgAl2Te4", "space_group": "I-4", "share_of_atoms": 0.5, "formation_energy_eV_per_atom": -0.455, "structure_is_from": "the Materials Project"}, {"formula": "Al2TeSe2", "space_group": "I4_1md", "share_of_atoms": 0.357, "formation_energy_eV_per_atom": -0.854, "structure_is_by_analogy": true}, {"formula": "HgTe", "space_group": "F-43m", "share_of_atoms": 0.143, "formation_energy_eV_per_atom": -0.161, "structure_is_from": "the Materials Project"}], "energy_above_that_mixture_meV_per_atom": 19}, "structure": {"cell": {"a": 6.076, "b": 6.1, "c": 7.15, "alpha": 114.96, "beta": 113.85, "gamma": 91.15}, "sites": [["Hg", "1a", 0, 0, 0], ["Al", "1a", 0.2642, 0.7349, 0.4946], ["Al", "1a", 0.4974, 0.4957, 0.0179], ["Te", "1a", 0.1209, 0.5816, 0.7289], ["Te", "1a", 0.6145, 0.1437, 0.7284], ["Te", "1a", 0.8744, 0.8822, 0.291], ["Se", "1a", 0.4022, 0.3995, 0.2735]], "relaxed_in": "r²SCAN+rVV10", "before_relaxation": {"source": "a calculated one from the Open Quantum Materials Database", "space_group": "P1", "cell": {"a": 6.158, "b": 6.2, "c": 7.24, "alpha": 115.17, "beta": 113.8, "gamma": 91.15}, "sites": [["Hg", "1a", 0, 0, 0], ["Al", "1a", 0.2585, 0.7331, 0.4926], ["Al", "1a", 0.4924, 0.4935, 0.0134], ["Te", "1a", 0.1156, 0.5765, 0.7244], ["Te", "1a", 0.6096, 0.1397, 0.7259], ["Te", "1a", 0.8698, 0.8787, 0.2884], ["Se", "1a", 0.4002, 0.4008, 0.2721]]}}, "notes_on_the_results": {"notes": ["Through its 3 Te and 1 Se, Hg shares corners with 8 Al. Through its 3 Te and 1 Se, each Al shares corners with 4 Hg and 4 Al (Al–Se/Te–Al 108 to 110°).", "The formation energy is relative to solid Hg, fcc Al, trigonal Te and trigonal Se.", "No moments survive from a start with parallel spins.", "The band gap is indirect, from Γ to the zone-boundary point k = (0.5, 0.5, −0.5). The least direct gap lies at Γ. Here k is in the reciprocal axes of the conventional cell."], "on_the_method": {"known_error": "On compounds with a large volume per atom in our tests, it missed measured formation enthalpies by 0.06 eV per atom and volumes by 1.7% on average. Its competing phases and elements may have used any of our builds. Put on one zero, their energies agreed within 0.13 meV per atom in nine of ten, but about one magnetic run in fifty ended in another state."}}, "run_times": {"relaxation_and_ground_state": ["The learned potential PET-MAD, first guess at the structure, which DFT may not use (7 atoms): 11 s on 4 vCPUs (Intel Xeon).", "r²SCAN+rVV10 single point, 2 runs (7 atoms): 22 s (36 k-points) and 23 s (48 k-points, spin-polarised) on 4 vCPUs (Intel Xeon).", "r²SCAN+rVV10 single point (7 atoms, 180 k-points): 10 s on 16 vCPUs (Intel Xeon).", "r²SCAN+rVV10 relaxation (7 atoms, 48 k-points, 6 steps): 16 s on 16 vCPUs (Intel Xeon).", "r²SCAN+rVV10 single point with band energies (7 atoms, 48 k-points, bands at 196 k-points): 21 s on 16 vCPUs (Intel Xeon).", "r²SCAN+rVV10 single point with band energies (7 atoms, 48 k-points, bands at 14 k-points): 28 s on 4 vCPUs (Intel Xeon).", "r²SCAN+rVV10+SOC single point with band energies, 2 runs (7 atoms, 36 k-points): 11 s (bands at 11 k-points) and 21 s (with a search for the band edges over many further k-points) on 16 vCPUs (Intel Xeon).", "Together these used 27 vCPU-minutes."]}}